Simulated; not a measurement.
{"formula": "La4CrOS6", "space_group": "Cm", "property": "Bader charges", "method": {"name": "r²SCAN, with Bader's analysis of the density", "program": "our DFT code", "known_error": "In our tests on over 100 crystals, our DFT code's and VASP's mean charges of an element differed by 0.01 e in the median, and by about 0.3 e at most, in perchlorates, where our DFT code's match a calculation with all the electrons."}, "notes": ["A Bader charge is not an oxidation state: in a salt it's usually smaller, and in an alloy it also counts how the atoms share the space.", "Our own script averages the atoms' charges, and gives any maximum of the density on a bond between two like atoms of a non-metal or metalloid to those atoms.", "The remaining notes are on the crystal's structure and ground state.", "r²SCAN can choose the wrong magnetic order, or give one to a crystal that really has none.", "r²SCAN puts the magnetic metals Cr, Fe and Co too low in energy beside many of their compounds, so this crystal's energy above the hull may be too high."], "caution": "The crystal's structure or ground state is in some doubt; see the notes after the results.", "structure": {"cell": {"a": 16.505, "b": 9.488, "c": 6.832, "beta": 92.08}, "sites": [["La", "2a", 0, 0, 0], ["La", "2a", 0.1329, 0, 0.4745], ["La", "2a", 0.472, 0, 0.9757], ["La", "2a", 0.6052, 0, 0.5129], ["La", "4b", 0.2062, 0.2025, 0.0105], ["La", "4b", 0.4031, 0.2068, 0.5052], ["Cr", "2a", 0.7992, 0, 0.6716], ["Cr", "2a", 0.8016, 0, 0.1741], ["O", "2a", 0.1379, 0, 0.1301], ["O", "2a", 0.4704, 0, 0.6307], ["S", "2a", 0.2708, 0, 0.7295], ["S", "2a", 0.3356, 0, 0.2245], ["S", "2a", 0.6804, 0, 0.9321], ["S", "2a", 0.9247, 0, 0.3815], ["S", "4b", 0.0382, 0.2934, 0.2317], ["S", "4b", 0.0675, 0.2056, 0.729], ["S", "4b", 0.2436, 0.3217, 0.4196], ["S", "4b", 0.3615, 0.3225, 0.8951]], "relaxed_in": "r²SCAN", "starting_structure": "a guess, made by putting other elements into a known structure and scaling its cell"}, "values": {"mean_charges_e": {"La": 1.96, "Cr": 1.18, "O": -1.37, "S": -1.28}, "mean_basin_volumes_Å3": {"La": 20.2, "Cr": 11.8, "O": 13.3, "S": 26.9}}, "ground_state": {"method": "r²SCAN", "program": "our DFT code", "energy_above_hull_meV_per_atom": 31, "magnetic_order": "ferrimagnetic"}, "notes_on_the_results": {"notes": ["The remaining notes are on the crystal's structure and ground state.", "The crystal's relaxation began in space group P6_3mc with 24 atoms in the primitive cell, and didn't keep that symmetry.", "Its opposed Cr moments are equal, as in an antiferromagnet, and it counts as ferrimagnetic only because no symmetry relates their sites.", "Against the structure on which the magnetic orders were first compared, the lowest one's relaxation strains the crystal by up to 2.1% and shifts atoms by up to 0.18 Å.", "Without a U, the gap in r²SCAN of a compound with moments on an open d shell can be several times too narrow."]}, "run_times": {"this_property": ["Our DFT code, r²SCAN single point with Bader charges (48 atoms, 48 k-points, spin-polarised): 5.3 min on 16 vCPUs (AMD EPYC)."]}}